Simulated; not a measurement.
{"formula": "ScTaSi2O8", "space_group": "I-4m2", "property": "spin–orbit splittings at the band edges", "method": {"name": "r²SCAN with spin–orbit coupling", "program": "dft", "known_error": "In our tests on 11 semiconductors with no atom heavier than tellurium, r²SCAN's split-off energies were typically 5% under the measured ones (in Carrier and Wei, arXiv:cond-mat/0403409), while its gaps are usually too narrow, and its spin splittings have had only one test against measurement (Sakano et al., arXiv:1205.3005)."}, "notes": ["The bands, and so the gap, were made self-consistent with spin–orbit coupling, with no atom moved.", "Coordinates of k are in the reciprocal axes of the conventional cell.", "The remaining notes are on the crystal's structure and ground state.", "In a wide-gap oxide of Ti, V, Nb, Ta, Mo or W, the gap in r²SCAN is typically 0 to 15% below the measured edge of absorption, by our tests."], "values": {"r²SCAN_gap_without_the_coupling_eV": 4.16, "r²SCAN_gap_with_the_coupling_eV": 4.14, "valence_top_at": "near k = (0, 0, 0.11)", "conduction_bottom_at": "near k = (0.42, 0.42, 0)", "valence_spin_splitting_meV": 0, "valence_spin_splitting_coefficient_α_eV_Å": "under 0.05", "conduction_spin_splitting_meV": 38, "conduction_spin_splitting_coefficient_α_eV_Å": 0.17}, "structure": {"cell": {"a": 6.485, "c": 5.909}, "sites": [["Sc", "2a", 0, 0, 0], ["Ta", "2c", 0, 0.5, 0.25], ["Si", "2b", 0, 0, 0.5], ["Si", "2d", 0, 0.5, 0.75], ["O", "8i", 0.1928, 0, 0.6751], ["O", "8i", 0.3187, 0, 0.0613]], "relaxed_in": "r²SCAN", "starting_structure": "a calculated one from the Alexandria database"}, "ground_state": {"method": "r²SCAN", "program": "dft", "energy_above_hull_meV_per_atom": 35, "magnetic_order": "none"}, "notes_on_the_results": {"notes": ["Without the coupling, neither edge is a threefold level that lies clear of the other bands, so no split-off energy is given.", "Spins at the valence edge: the band's two branches lie within 1 meV of each other. Near Γ they have no splitting that is linear in k, or one with a coefficient under 0.05 eV Å.", "Spins at the conduction edge: the band's two branches lie 38 meV apart. The edge lies 0.114 Å⁻¹ from the zone-boundary point k = (0.5, 0.5, 0), where time reversal makes them meet, and 9.8 meV lower than the band there. Near that point they part by 2αk, with a linear coefficient α of 0.17 eV Å across [0 0 1] and next to nothing along it. The spins point towards the point or away from it, in a radial pattern. Their component along any one axis makes up at most 51% of their squared length, with each direction of k weighted by its splitting squared. Rashba's pattern makes up 0% of the spins' squared length, with the same weights."]}, "run_times": {"this_property": ["r²SCAN+SOC single point with band energies (12 atoms, 72 k-points, with a search for the band edges over many further k-points): 20 s on 16 vCPUs (AMD EPYC)."]}}